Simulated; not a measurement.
{"formula": "Ag2SiS3", "space_group": "P2_1/c", "property": "barrier to an ion's migration", "of": {"ion": "Ag", "charge": 1, "mechanism": "vacancy", "path": "the easiest that leads in all three directions"}, "method": {"name": "r²SCAN in a supercell, on paths from nudged elastic bands in the learned potential PET-MAD", "program": "The DFT code, with UPET 0.3.1 and ASE 3.30 for the paths", "known_error": "For vacancies of singly charged cations in eleven crystals in our tests, plain r²SCAN missed measured barriers by 0.1 eV on average, and at worst by 0.3 eV."}, "notes": ["The barrier is the least energy, above the lowest form of one isolated vacancy, at which the hops that were found join into one network in three directions. The energy to make the vacancy, its binding to other defects, and zero-point motion are left out.", "The supercell has 48 atoms and repeats every 9.4 Å, with the crystal's lattice held. The vacancy is made by removing Ag⁺, against a uniform background charge, so no polaron goes with it.", "The potential's own figures, the hops' lengths and the size corrections come from structures that the learned potential PET-MAD relaxed and DFT didn't. The potential was trained on r²SCAN, and has no notion of charge.", "Each energy has its own size correction, for the strain between the defect and its periodic copies, which the potential finds in a cell of 288 atoms.", "The limiting hop is that of DFT's path, and needn't be the one that sets the potential's own barrier.", "An element's sites are numbered in the order in which the structure lists them.", "The search follows a limited number of forms and hops, and can miss a lower path.", "Fixed settings of the search for hops, unless a run says otherwise: BFGS relaxes the defect's forms to 0.015 eV/Å or for 150 steps, whichever comes first. Each hop is first relaxed halfway along, in up to 5 of the roomiest ways past the atoms in between. Only hops that may bear on a barrier, and a few more, get a band, by one of those ways. Another way gets one only if its middle lies below that band's top, so a lower way can be missed. A band starts with 5 to 9 images between its ends, and has springs of 1 eV/Å² and the improved tangent. FIRE moves it to 0.3 eV/Å or for 25 steps, and then, with its top image climbing and looser limits for the others, to 0.04 eV/Å or for 80 steps. A band that passes a resting place is split there. A top image that hasn't settled is then moved on its own, by BFGS. A hop is given up if its ends relax to other places, if over 0.12 eV/Å is left on its top image, or if an atom jumps over 2.2 Å between images. In a larger cell BFGS relaxes each form and saddle to 0.01 eV/Å or for 110 steps, with a saddle kept from moving along its band. Any band still running 120 minutes into the search is stopped, and so is any relaxation at 180 minutes.", "Fixed settings of DFT's correction of a hop: it takes up to 10 quasi-Newton steps, which start from the potential's force constants and move no atom over 0.2 Å. They end once the next is predicted to change the energy by under 0.02 eV, or 0.06 after the last that is allowed, and that change is added. A saddle whose first forces reach 0.15 eV/Å (rms) is also tested by a step off it, if any step is left.", "The remaining notes are on the crystal's structure and ground state.", "r²SCAN puts Cu's and Ag's filled d levels too high, so such a compound's gap is typically 0.6 to 1.1 eV too narrow, and can close."], "caution": "Some of these results are doubtful; see the notes after them.", "structure": {"cell": {"a": 6.64, "b": 6.655, "c": 13.234, "beta": 118.14}, "sites": [["Ag", "4e", 0.0109, 0.1094, 0.3932], ["Ag", "4e", 0.2572, 0.5299, 0.7519], ["Si", "4e", 0.3441, 0.6547, 0.4992], ["S", "4e", 0.0582, 0.7493, 0.3481], ["S", "4e", 0.3483, 0.1704, 0.0204], ["S", "4e", 0.3896, 0.7024, 0.1494]], "relaxed_in": "r²SCAN", "starting_structure": "a calculated one from the Materials Project"}, "values": {"barrier_in_all_three_directions_eV": 0.16, "hops_calculated_in_DFT": [{"between": "the split form on Ag1/Ag1 and Ag2", "atoms_move_by_Å": [4.54, 1.55], "saddle_above_the_lowest_form_eV": 0.12}, {"between": "the split form on Ag1/Ag1 and Ag2", "atoms_move_by_Å": [3.06, 1.55], "saddle_above_the_lowest_form_eV": 0.13}, {"between": "the split form on Ag1/Ag1 and Ag2", "atoms_move_by_Å": [3.15, 1.55], "saddle_above_the_lowest_form_eV": 0.16}], "energy_above_the_lowest_form_eV": {"the split form on Ag1/Ag1": 0.0, "Ag2": 0.04}, "neighbours_of_the_ion_that_moves_farthest": {"at_the_limiting_saddle": "3 S at 2.50 to 2.62 Å, 2 more S at 3.02 to 3.49 Å and 3 Si at 3.53 to 4.08 Å", "nearest_other_atom_there": "Ag at 3.11 Å", "nearest_S_there_had_they_not_moved": "2.36 to 2.66 Å", "nearest_S_when_it_is_on_its_lattice_site": "4 at 2.59 to 2.67 Å"}, "size_correction_in_the_barrier_eV": -0.01, "by_the_learned_potential_alone": {"barrier_in_all_three_directions_eV": 0.22, "energies_along_the_limiting_hop_without_size_correction_eV": [0.0, 0.11, 0.2, 0.21, 0.2, 0.19, 0.15], "limiting_hop_bows_by_Å": 0.3}}, "ground_state": {"method": "r²SCAN", "program": "dft", "energy_above_hull_meV_per_atom": 3, "magnetic_order": "none"}, "notes_on_the_results": {"notes": ["As the potential relaxes it, without DFT, the vacancy is split, with one Ag between two empty sites, Ag1 and Ag1, that lie 3.24 Å apart (that Ag has 4 S at 2.59 to 2.71 Å, 2 more S at 3.07 Å and 2 Si at 3.24 Å). It is 0.11 eV higher at Ag2. A plain vacancy at Ag1 isn't stable.", "On the potential's vacancy and saddle, r²SCAN found forces of 0.08 eV/Å (rms). Relaxing them in r²SCAN moved atoms by up to 0.11 Å. That took 1 step for the vacancy and 1 step for the saddle.", "Of 18 candidate hops, the potential has a finished band for 8. With no correction for the cell's size, it has the limiting hop's top at 0.21 eV. The lowest hops that this calculation left to the potential are one from the split form on Ag1/Ag1 to Ag2, in which 2 atoms move together, by 4.66 and 1.55 Å, with its top at 0.30 eV; one from Ag2 to Ag2, in which 2 atoms move together, by 4.54 and 3.06 Å, at 0.36 eV; one from Ag2 to Ag2, of 4.65 Å along ⟨110⟩, at 0.36 eV. Those with no finished band include one from Ag2 to Ag2, in which 2 atoms move, by 4.94 and 3.15 Å, whose roughly relaxed middle lies at 0.32 eV.", "The easiest path takes 0.16 eV, by a calculation that rests partly on structures which only the potential relaxed.", "In the supercell the potential has 0.21 eV for the saddle that limits its own easiest path, and on the same structures, with no atom moved, a second potential, PET-OMat, has 0.20 eV.", "The remaining notes are on the crystal's structure and ground state.", "Learned potentials relaxed some other structures of this formula and put them higher, and DFT didn't calculate them, so one may still be lower."]}, "run_times": {"this_property": ["The learned potential PET-MAD, relaxations and nudged elastic bands for a vacancy's hops, then single points of the smaller cell in PET-OMat (47 atoms, at least 8 paths, minima and saddles relaxed again with 287 atoms): 12 min on 16 vCPUs (AMD EPYC).", "The learned potential PET-MAD, finite-difference Hessian to precondition DFT's steps, 5 runs (47 atoms): 36 to 42 s each on 4 vCPUs (AMD EPYC), summing to 3.3 min.", "r²SCAN single point, 10 runs (47 atoms, 1 k-point, charged cell): 14 to 35 s each on 4 vCPUs, summing to 3.0 min.", "Together these used 3.7 vCPU-hours."]}}